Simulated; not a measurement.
{"formula": "ErCu3O2(SeO3)2Cl", "space_group": "Pmmn", "property": "effective masses", "method": {"name": "r²SCAN without spin–orbit coupling or phonons, as the bare bands' conductivity masses, averaged over each edge's carriers at 300 K", "program": "Our DFT code and BoltzTraP2 26.3.1"}, "notes": ["A carrier's mass is the harmonic mean over directions.", "The distance to the next band is the least at one k-point, among the states within 0.1 eV of the edge.", "A density-of-states mass is that of one band with both spins which would hold as many carriers.", "Real 4f levels, which are left out, can lie within the gap, and then take the place of a band edge.", "The moments are held in their order, which a real crystal may have lost at 300 K. Another order, even of nearly the same energy, can halve or double a heavy mass.", "Coordinates of k are in the reciprocal axes of the conventional cell.", "The remaining notes are on the crystal's structure and ground state.", "Er is calculated as trivalent, with its 4f electrons held in the core, so their moment and levels are left out. Its PAW file is pslibrary's, regenerated with an added f projector that was set by agreement with VASP.", "r²SCAN can choose the wrong magnetic order, or give one to a crystal that really has none."], "caution": "Some of these results are doubtful; see the notes after them.", "values": {"electron_mass_mₑ": 3.7, "electron_masses_by_direction_mₑ": {"along c": 3.2, "along a": 3.4, "along b": 4.5}, "electron_density_of_states_mass_mₑ": 3.0, "effective_density_of_conduction_states_at_300_K_per_cm3": 1.3e+20, "conduction_bottom_at": "near k = (0, 0.37, 0)", "distance_to_the_next_conduction_band_of_its_spin_eV": 0.0, "distance_to_the_conduction_bottom_of_the_other_spin_eV": 1.57, "hole_mass_mₑ": 2.0, "hole_masses_by_direction_mₑ": {"along b": 1.0, "along a": 2.6, "along c": 12}, "hole_density_of_states_mass_mₑ": 1.7, "effective_density_of_valence_states_at_300_K_per_cm3": 5.7e+19, "valence_top_at": "Γ", "distance_to_the_next_valence_band_of_its_spin_eV": 0.26, "distance_to_the_valence_top_of_the_other_spin_eV": 0.18}, "structure": {"origin_choice": 2, "cell": {"a": 6.266, "b": 9.402, "c": 6.958}, "sites": [["Er", "2a", 0.25, 0.25, 0.2641], ["Cu", "2a", 0.25, 0.25, 0.7942], ["Cu", "4c", 0, 0, 0], ["Se", "4e", 0.25, 0.5616, 0.5892], ["Cl", "2b", 0.25, 0.75, 0.1436], ["O", "4e", 0.25, 0.1121, 0.9969], ["O", "4e", 0.25, 0.1195, 0.5734], ["O", "8g", 0.0375, 0.5893, 0.7387]], "relaxed_in": "r²SCAN", "starting_structure": "a measured one from the Crystallography Open Database"}, "ground_state": {"method": "r²SCAN", "program": "our DFT code", "energy_above_hull_meV_per_atom": 0, "magnetic_order_without_4f_moments": "ferromagnetic", "kind_of_order_is_decided_in_this_method": false}, "notes_on_the_results": {"notes": ["HSE06 puts the conduction bottom at zone-boundary point k = (0, 0, 0.5), so the electrons' masses may differ from these.", "HSE06 puts the valence top near k = (0, 0, 0.07), so the holes' masses may differ from these.", "The gap of these bands, 1.03 eV, is well under HSE06's, 3.35, but HSE06 can overstate the gaps of such compounds, so either may be the nearer.", "The remaining notes are on the crystal's structure and ground state.", "The magnetic order is undecided, since the lowest states are too close to rank with confidence.", "The gap depends on the order: in r²SCAN and on the same k-points, another state, with opposed spins and no net moment, has a gap that is 0.11 eV wider.", "Without a U, the gap in r²SCAN of a compound with moments on an open d shell can be several times too narrow."], "on_the_method": {"known_error": "We have no test on magnets or on bands as narrow as its electrons', whose masses depend strongly on the functional, and whose real carriers often hop as small polarons."}}, "run_times": {"this_property": ["Our DFT code, r²SCAN single point with band energies, 7 runs (30 atoms, 96 k-points, spin-polarised): from 22 s (bands at 2 k-points) to 1.8 min (bands at 320 k-points) on 16 vCPUs (AMD EPYC), summing to 7.7 min.", "BoltzTraP2, band interpolation and Boltzmann transport (30 atoms, 12 bands, 465 irreducible k-points): 13 s on 4 vCPUs (Intel Xeon).", "Together these used 2.1 vCPU-hours."]}}